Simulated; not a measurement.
{"formula": "NaTl2MoF6", "space_group": "Fm-3m", "property": "lattice thermal conductivity", "of": {"temperature_K": 600}, "method": {"name": "the phonons' Boltzmann equation with three-phonon, four-phonon and isotope scattering but none by spins, and wave-like tunnelling between branches, on forces from r²SCAN+U", "program": "The DFT code, phono3py 4.13 and FourPhonon 1.3, with our own scripts for the force constants", "known_error": "In our tests near 300 K, some in PBEsol, crystals that were too anharmonic for this method or had imaginary modes came out at 0.3 to 4 times the measured value."}, "notes": ["The forces are those of the ferromagnetic state that was calculated, at 0 K. Heat that the spins carry is left out, and so is their scattering of phonons. That scattering would lower the lattice's part, above all where the spins are disordered. In our test at 300 K, MnF₂, MnO and MnTe, and NiO and Fe₂O₃ with a U, came out at 0.7 to 1.4 times their measured conductivities, but Cr₂O₃ at 3.4 times.", "Wavevectors q are in the reciprocal axes of the conventional cell.", "The vibrations are calculated without spin–orbit coupling, which can shift them with such heavy atoms.", "The remaining notes are on the crystal's structure and ground state.", "The gap in r²SCAN+U may be too narrow, but a U on Mo or W can also open a gap in a crystal that is really a metal.", "r²SCAN+U can choose the wrong magnetic order, or give one to a crystal that really has none."], "caution": "Some of these results are doubtful; see the notes after them.", "structure": {"cell": {"a": 8.615}, "sites": [["Na", "4a", 0, 0, 0], ["Tl", "8c", 0.25, 0.25, 0.25], ["Mo", "4b", 0.5, 0.5, 0.5], ["F", "24e", 0.2605, 0, 0]], "relaxed_in": "r²SCAN+U (U = 2.7 eV on Mo)", "starting_structure": "a measured one from the Crystallography Open Database"}, "values": {"conductivity_W_per_m_K": null}, "ground_state": {"method": "r²SCAN+U", "program": "dft", "energy_above_hull_meV_per_atom": 0, "magnetic_order": "ferromagnetic", "kind_of_order_is_decided_in_this_method": false}, "notes_on_the_results": {"notes": ["The conductivity isn't settled, since in displacements as large as thermal motion's at 600 K the cubic forces are 30.8% of the harmonic ones, and we trust force constants of the lattice at rest only up to 30%. The fitted force constants give no imaginary phonon.", "Its phonons' widths are on average 72.8% of their frequencies, counting none as over 100%, where we trust this perturbation theory only up to 8%. Without four-phonon scattering, whose calculated rates are unsure once they are so high, the mean width would be 19.7%. The solution itself came to 0.50 W/(m K), as a mean over directions. That and the figures below may be far off, and count as no values. In our tests, crystals that were too anharmonic mostly came out at 0.4 to 0.9 times their measured conductivities, but CuI at 4 times. The force constants were fitted to the forces in 52 randomly displaced supercells, with Born charges found by perturbation theory with PBEsol+U, on the crystal as relaxed in that, with a U of 4.38 eV on Mo.", "The heat capacity is 2.52 MJ/(m³ K). In displacements as large as classical thermal motion's, the cubic forces are 31% of the harmonic ones. The strongest bonds set that figure, which says little of a loosely held atom. Over all the modes, most of which carry little heat, the phonons' widths are on average 72.8% of their frequencies, and would be 19.7% without four-phonon scattering. Four-phonon collisions make 67% of the scattering of those that carry the heat.", "Half of the heat is carried by phonons below 199 cm⁻¹, and nine tenths below 264, in a spectrum that reaches 528 and whose widest gap runs from 279 to 444. Half is carried by free paths of over 0.11 nm, in modes that hold 7.7% of the heat capacity. Half is carried by phonons that are faster than 1.5 km/s, and half by those that live longer than 0.08 ps. These medians follow whichever modes still carry the heat, so more scattering can raise them.", "By frequency, in steps of 50 cm⁻¹ from zero, the shares of the heat are 19, 10, 8, 14, 30, 13, 0, 0, 0 and 5%, with 2% above 500. By branch, counted from the lowest at each wavevector, the first 6 carry 7, 7, 1, 1, 1 and 1%, and the other 24 together 82%.", "These are the 8 modes with the largest shares of the heat on this mesh of 729 wavevectors, each with its number of equivalent wavevectors, its frequency, speed and lifetime, and their joint share: branch 2 at q = (1/9, 1/9, 1/9), ×8, 14 cm⁻¹, 1.6 km/s, 0.99 ps, 3.4%; branch 1 at q = (1/9, 1/9, 1/9), ×8, 14 cm⁻¹, 1.6 km/s, 0.99 ps, 3.4%; branch 22 at q = (7/9, 1/3, 1/9), ×48, 232 cm⁻¹, 2.1 km/s, 0.12 ps, 2.4%; branch 22 at q = (5/9, 1/3, 1/9), ×48, 231 cm⁻¹, 2.2 km/s, 0.09 ps, 1.9%; branch 2 at q = (2/9, 0, 0), ×6, 13 cm⁻¹, 1.4 km/s, 1.1 ps, 1.9%; branch 1 at q = (2/9, 0, 0), ×6, 13 cm⁻¹, 1.4 km/s, 1.1 ps, 1.9%; branch 21 at q = (5/9, 1/3, 1/9), ×48, 210 cm⁻¹, 1.7 km/s, 0.10 ps, 1.3%; branch 22 at q = (1, 1/3, 1/9), ×24, 233 cm⁻¹, 2.1 km/s, 0.12 ps, 1.2%. The modes nearest Γ also stand for the longer waves that the mesh misses, so their shares, and those of the lowest frequencies, depend on the mesh. The four-phonon rates are sampled at random, so the lifetime and share of a mode that is scattered mostly that way can be far off.", "It would be 41% higher without four-phonon scattering, the same with one isotope of each element, and the same by relaxation times. Tunnelling between modes gives 92% of it, or 0.46 W/(m K), which is left out of the shares of the heat above. In grains of 100 nm, whose walls scatter every phonon, it is 0.50 W/(m K), or 100% as much. That includes 0.46 W/(m K) of tunnelling, which was calculated again with the walls' scattering added to the modes' widths. Of the heat in those grains, tunnelling aside, half is carried below 200 cm⁻¹ and nine tenths below 264, and the lowest three branches carry 14%. Tunnelling isn't calculated again for the mean values without four-phonon scattering and with one isotope of each element, but is held at 0.46 W/(m K).", "By the fitted force constants, the lowest optical mode at Γ is 24 cm⁻¹, with 100% of its kinetic energy on F; and the lowest mode of the waves that double the cell, at X, is 25 cm⁻¹, moving the atoms mostly across the wavevector, with 97% of its kinetic energy on Tl. Under 40 cm⁻¹ the fit can be off by tens of cm⁻¹, and can hide a weak instability. A mode can be low because its atoms are heavy, so these shares needn't show which atom is held most loosely.", "At 600 K its phonons are strongly damped. Heat then also shifts their frequencies, which is left out, and can change the value by a third or more.", "In its harmonic spectrum, by frozen waves, a mode at Γ or on the zone's boundary is too soft, beside the calculation's noise, to be sure of its frequency or that it's real.", "The remaining notes are on the crystal's structure and ground state.", "The magnetic order is undecided, since the lowest states are too close to rank with confidence."]}, "run_times": {"this_property": ["Drawing of randomly displaced supercells: 1 s on 4 vCPUs (AMD EPYC).", "r²SCAN+U single point, 40 runs (spin-polarised): from 10 s (50 atoms, 4 k-points) to 20 s (50 atoms, 2×2×2 k-mesh) on 16 vCPUs (AMD EPYC), summing to 8.9 min.", "r²SCAN+U single point, 16 runs (spin-polarised): from 28 s (30 atoms, 2×2×2 k-mesh) to 34 s (40 atoms, 4 k-points) on 4 vCPUs (AMD EPYC), summing to 8.2 min.", "PBEsol+U single point (10 atoms, 4×4×4 k-mesh, spin-polarised): 5 s on 4 vCPUs (AMD EPYC).", "PBEsol+U relaxation, 2 runs (10 atoms, spin-polarised): 10 s (4×4×4 k-mesh, 6 steps) and 10 s (6×6×6 k-mesh, 2 steps) on 4 vCPUs (AMD EPYC).", "PBEsol+U single point with band energies, 3 runs (10 atoms, 6×6×6 k-mesh, spin-polarised): from 8 s to 10 s (both of those: bands at 11 k-points) on 4 vCPUs (AMD EPYC), summing to 28 s.", "PBEsol+U DFPT permittivity and Born charges with their ground state (10 atoms, 5×5×5 k-mesh, further k-points of its own for the field's response, spin-polarised): 15 s on 16 vCPUs (AMD EPYC).", "phono3py and FourPhonon, phonon Boltzmann transport with three-phonon scattering and randomly sampled four-phonon processes, after a fit of force constants to given forces (10 atoms, 729 three-phonon q-points): 58 s on 16 vCPUs (AMD EPYC).", "Together these used 3.3 vCPU-hours."]}}